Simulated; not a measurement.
{"material": "Ba₀.₅Pb₀.₅GeO₃/SrHf₀.₂₅Ti₀.₇₅O₃ on SrTiO₃(001)", "family": "junctions of perovskite oxides", "design": {"substrate": "SrTiO3", "face": "001", "first": "Ba0.5Pb0.5GeO3", "second": "SrHf0.25Ti0.75O3"}, "method": "PAW at 520 eV. Each layer is relaxed in r²SCAN as a strained bulk crystal. Its band edges are those of a dielectric-dependent hybrid, which is PBE0 with its share of exact exchange set once to the inverse of the layer's electronic permittivity in r²SCAN. r²SCAN adds the shifts from a finer k-mesh and from spin–orbit coupling. The potentials at the atoms of an r²SCAN superlattice line up the two layers, whose middles are held while the interfaces relax, and the barriers are the mean of its two interfaces'.", "check_against_measurements": {"summary": "The barrier for holes was compared with five measured junctions (Schafranek et al., 2011; Treske et al., 2015; Baniecki et al., 2017; Kim et al., 2019; Hoffmann et al., 2026), which are too few for a verdict. Two of the five are photoemission values that their authors think 0.3 and 0.4 eV too small, and two more junctions were left out since laboratories disagree. Its mean error was 0.58 eV in a value, more than the measured values' mean size of 0.34 eV, and 0.43 eV in a change between two junctions, which beats predicting no change (0.73 eV) only through one of the five. Two barriers calculated as 1.1 eV were measured as 0.16 and 0.30 eV, and one calculated as −0.54 eV as 0.15 eV. HSE06, which hadn't been chosen beforehand, did better on the same five, with 0.37 eV in a value and 0.16 eV in a change. The barrier for electrons did worse than predicting no change, with a mean error of 1.2 eV on six junctions, whose values were derived from valence offsets and gaps, or from tunnelling fits that their authors call underestimates (Kim et al., 2017 and 2019; Cho et al., 2021). Alloys and the gaps are unchecked.", "properties": {"barrier for holes": {"bar": "missed, with too few cases, an error in a change of 0.43 eV, against a bar of 0.35 and 0.73 for predicting no change, and an error in a value of 0.58 eV, against a bar of 0.17", "least_change_taken_as_resolved": "0.75 eV"}}, "failed": {"barrier for electrons": "an error in a change of 0.83 eV, against a bar of 0.13 and 0.27 for predicting no change"}}, "no_result": "A layer has next to no gap in r²SCAN, so it has no permittivity to set the hybrid by.", "run_times": ["r²SCAN relaxation of a strained layer in the DFT code, 4 runs (20 atoms): 26 to 69 s each on 16 vCPUs (AMD EPYC, Intel Xeon).", "r²SCAN bands and permittivity of a strained layer in the DFT code, with no result: 8 s on 16 vCPUs (AMD EPYC).", "r²SCAN bands and permittivity of a strained layer in the DFT code (20 atoms): 150 s on 16 vCPUs (Intel Xeon).", "r²SCAN relaxation of the superlattice (120 atoms): 359 s on 16 vCPUs (Intel Xeon)."]}